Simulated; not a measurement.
{"series": "Adatoms on Cu(111) with Ir in a quarter of its top layer", "what_changes": "the adatom", "about": "These values are gathered from the members' own records, and the series may have further members that aren't given here. A pair of members is compared in the methods that have both. The methods disagree on it if two put it in opposite orders, each by more than any stated margin, and it's otherwise too close to tell if one is within that margin. Signs are counted likewise. A percentage is null where the mean size is within the margin. Agreement between methods doesn't show that they're right.", "quantities": [{"quantity": "barrier for hopping, in the easiest direction, in eV", "methods_and_checks": ["Plane-wave PAW in the DFT code. Sites and paths were searched on a learned potential that was corrected to each member's first method, and were converged in every semilocal one, while any hybrid's values are single points. A barrier for hopping is the highest saddle on the lowest route that was found from the adatom's lowest site to a copy of it, less that site's energy. On flat faces, mostly of metals, r²SCAN+rVV10's barriers have a median error of 26% against 87 measurements, which misses our mark of 20%. No strained, capped, alloyed or partly covered metal was among them."], "members": [{"member": "Co", "r²SCAN+rVV10": 0.497, "PBEsol": 0.692, "RPBE": 0.648}, {"member": "Cu", "r²SCAN+rVV10": 0.291, "PBEsol": 0.293, "RPBE": 0.331}, {"member": "Ru", "r²SCAN+rVV10": 0.623, "PBEsol": 0.39, "RPBE": 0.624}], "agreement": {"margin": 0.02, "all methods": {"on_each_member's_sign": {"agree": 3, "disagree": 0}, "on_each_pair's_order": {"agree": 2, "disagree": 1}}, "PBEsol against r²SCAN+rVV10": {"on_each_member's_sign": {"agree": 3, "disagree": 0}, "on_each_pair's_order": {"agree": 2, "disagree": 1}, "mean_difference": -0.012, "mean_absolute_difference_as_percent_of_the_mean_size": 30.5, "mean_absolute_difference_in_changes_between_members_as_percent_of_their_mean_size": 128.9}, "RPBE against r²SCAN+rVV10": {"on_each_member's_sign": {"agree": 3, "disagree": 0}, "on_each_pair's_order": {"agree": 2, "disagree": 1}, "mean_difference": 0.064, "mean_absolute_difference_as_percent_of_the_mean_size": 13.6, "mean_absolute_difference_in_changes_between_members_as_percent_of_their_mean_size": 45.2}}}, {"quantity": "adsorption energy, in eV", "methods_and_checks": ["Plane-wave PAW in the DFT code. Sites and paths were searched on a learned potential that was corrected to each member's first method, and were converged in every semilocal one, while any hybrid's values are single points. An adsorption energy is from the clean slab and the free atom, and is negative where the atom binds. Against 26 measured adsorption energies of metal atoms, nearly all on metals, r²SCAN+rVV10's median error is 26% (0.53 eV; always guessing the measured median gives 15%), and it binds too strongly in 21. That misses our mark of 10%."], "members": [{"member": "Co", "r²SCAN+rVV10": -3.525, "PBEsol": -3.919, "RPBE": -2.916}, {"member": "Cu", "r²SCAN+rVV10": -3.333, "PBEsol": -3.272, "RPBE": -2.514}, {"member": "Mo", "note": "Its own record lists a doubt, and the adatom is only metastable on the surface.", "r²SCAN+rVV10": -3.383, "PBEsol": -4.114, "RPBE": -3.095}, {"member": "Ru", "r²SCAN+rVV10": -4.129, "PBEsol": -4.649, "RPBE": -3.498}, {"member": "W", "note": "Its own record lists a doubt, and the adatom is only metastable on the surface. A rearranged structure has an adsorption energy of -6.79 eV in r²SCAN+rVV10.", "r²SCAN+rVV10": -4.599, "PBEsol": -5.288, "RPBE": -4.2}], "agreement": {"margin": 0.02, "all methods": {"on_each_member's_sign": {"agree": 5, "disagree": 0}, "on_each_pair's_order": {"agree": 9, "disagree": 1}}, "PBEsol against r²SCAN+rVV10": {"on_each_member's_sign": {"agree": 5, "disagree": 0}, "on_each_pair's_order": {"agree": 9, "disagree": 1}, "mean_difference": -0.455, "mean_absolute_difference_as_percent_of_the_mean_size": 12.6, "mean_absolute_difference_in_changes_between_members_as_percent_of_their_mean_size": 57.3}, "RPBE against r²SCAN+rVV10": {"on_each_member's_sign": {"agree": 5, "disagree": 0}, "on_each_pair's_order": {"agree": 9, "disagree": 1}, "mean_difference": 0.549, "mean_absolute_difference_as_percent_of_the_mean_size": 14.5, "mean_absolute_difference_in_changes_between_members_as_percent_of_their_mean_size": 39.5}}}]}